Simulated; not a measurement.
{"formula": "Ba2Zn3In4Sn", "space_group": "P-4m2", "property": "relaxed structure and formation energy", "method": {"name": "r²SCAN", "program": "dft", "known_error": "On alloys and other crystals with few anions or none in our tests, it missed measured formation enthalpies by 0.05 eV per atom and volumes by 1.5% on average. Its competing phases and elements may have used any of our builds. Put on one zero, their energies agreed within 0.13 meV per atom in nine of ten, but about one magnetic run in fifty ended in another state."}, "notes": ["A learned potential took the relaxation's first steps, and DFT finished it. No distortion of lower symmetry was looked for, except any that an order of spins or orbitals brings, so the crystal may be unstable against one.", "The values with spin–orbit coupling rest on a further run, with no atom moved. All the others leave it out.", "The hull is built from a list of measured and predicted phases of these elements, in the same method. Most of those were relaxed by a learned potential and then loosely by DFT, which in a few left the potential's cell as it was.", "The states at the Fermi level are averaged over about 0.1 eV.", "A label such as Zn1 counts that element's sites, in the structure's order.", "Our list of phases has no other structure of this formula, so none was compared.", "r²SCAN puts grey tin, the reference for Sn, about 0.1 eV per atom too far below white tin, the metal (against the real difference in Mehl et al., arXiv:2010.07168). So a metal's formation energy can be about 0.1 eV too high for each Sn atom, as our fit to measured intermetallics also finds, with a wide scatter. That changes its energy above the hull only where elemental Sn is a competing phase."], "values": {"formation_energy_eV_per_atom": -0.421, "energy_above_hull_meV_per_atom": 55, "cohesive_energy_eV_per_atom": 2.56, "band_gap_eV": 0.0, "states_at_fermi_level_per_eV_per_atom": 0.37, "unenhanced_sommerfeld_coefficient_mJ_per_K2_per_mol_of_atoms": 0.88, "density_g_per_cm3": 6.53, "volume_Å3_per_atom": 26.69, "magnetic_order": "none", "formation_energy_with_spin_orbit_eV_per_atom": -0.424, "band_gap_with_spin_orbit_eV": 0.0, "states_at_fermi_level_with_spin_orbit_per_eV_per_atom": 0.37, "dimensions_of_bonding": 3, "is_polar": false, "nearest_neighbours_Å": {"Zn–In": 2.7, "In–Sn": 2.91, "Ba–In": 3.61}, "neighbours": {"Ba": "8 In (4 at 3.61 and 4 at 3.76 Å), 6 Zn (4 at 3.64 and 2 at 3.82 Å) and 2 Sn at 3.82 Å", "Zn1": "4 In at 2.91 Å, 4 Sn at 3.36 Å and 4 Ba at 3.82 Å [distorted cuboctahedron]", "Zn2": "5 In (1 at 2.70 and 4 at 2.82 Å) and 4 Ba at 3.64 Å", "In1 and In2": "4 Zn at 2.82 Å, 4 In at 3.36 Å and 4 Ba at 3.76 Å [distorted cuboctahedron]", "In3": "3 Zn (1 at 2.70 and 2 at 2.91 Å), 2 Sn at 2.91 Å and 4 Ba at 3.61 Å", "Sn": "4 In at 2.91 Å, 4 Zn at 3.36 Å and 4 Ba at 3.82 Å [distorted cuboctahedron]"}, "lowest_mixture_of_other_formulas": [{"formula": "BaIn4", "space_group": "I4/mmm", "share_of_atoms": 0.333, "formation_energy_eV_per_atom": -0.513, "structure_is_from": "the Materials Project"}, {"formula": "BaZn13", "space_group": "Fm-3c", "share_of_atoms": 0.311, "formation_energy_eV_per_atom": -0.216, "structure_is_from": "the Materials Project"}, {"formula": "BaInSn", "space_group": "P6_3/mmc", "share_of_atoms": 0.3, "formation_energy_eV_per_atom": -0.702, "structure_is_from": "OQMD"}, {"formula": "BaZnIn3", "space_group": "I4mm", "share_of_atoms": 0.056, "formation_energy_eV_per_atom": -0.479, "structure_is_from": "the Materials Project"}], "energy_above_that_mixture_meV_per_atom": 55}, "structure": {"cell": {"a": 4.758, "c": 11.791}, "sites": [["Ba", "2g", 0, 0.5, 0.2533], ["Zn", "1a", 0, 0, 0], ["Zn", "2g", 0, 0.5, 0.6282], ["In", "1c", 0.5, 0.5, 0.5], ["In", "1d", 0, 0, 0.5], ["In", "2g", 0, 0.5, 0.8575], ["Sn", "1b", 0.5, 0.5, 0]], "relaxed_in": "r²SCAN", "before_relaxation": {"source": "a calculated one from the Alexandria database", "space_group": "P-4m2", "cell": {"a": 4.843, "c": 11.759}, "sites": [["Ba", "2g", 0, 0.5, 0.2511], ["Zn", "1a", 0, 0, 0], ["Zn", "2g", 0, 0.5, 0.628], ["In", "1c", 0.5, 0.5, 0.5], ["In", "1d", 0, 0, 0.5], ["In", "2g", 0, 0.5, 0.8586], ["Sn", "1b", 0.5, 0.5, 0]]}}, "notes_on_the_results": {"notes": ["The formation energy is relative to bcc Ba, hcp Zn, tetragonal In and grey Sn.", "No lower state came from starting with parallel spins."]}, "run_times": {"relaxation_and_ground_state": ["The learned potential PET-MAD, first guess at the structure, which DFT may not use (10 atoms): 10 s on 4 vCPUs (AMD EPYC).", "r²SCAN single point, 5 runs (10 atoms): from 12 s (128 k-points, light settings) to 30 s (384 k-points) on 4 vCPUs (AMD EPYC), summing to 1.7 min.", "r²SCAN relaxation (10 atoms, 144 k-points, 4 steps): 11 s on 16 vCPUs (AMD EPYC).", "r²SCAN single point with band energies (10 atoms, 192 k-points, bands at 104 k-points): 13 s on 16 vCPUs (AMD EPYC).", "r²SCAN single point with density of states (10 atoms, 72 k-points, 576-point k-mesh for the density of states): 37 s on 4 vCPUs (AMD EPYC).", "r²SCAN+SOC single point with density of states (10 atoms, 72 k-points, 576-point k-mesh for the density of states): 26 s on 16 vCPUs (AMD EPYC).", "Together these used 23 vCPU-minutes."]}}